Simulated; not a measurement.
{"formula": "Fr2NaEuCl6", "space_group": "Fm-3m", "property": "relaxed structure and formation energy", "method": {"name": "r²SCAN+rVV10", "program": "dft", "known_error": "On compounds with a large volume per atom in our tests, it missed measured formation enthalpies by 0.06 eV per atom and volumes by 1.7% on average."}, "notes": ["DFT took every step of the relaxation. No distortion of lower symmetry was looked for, except any that an order of spins or orbitals brings, so the crystal may be unstable against one.", "The values with spin–orbit coupling rest on a further run, with no atom moved and the spins started along c. All the others leave it out.", "The hull is built from a list of measured and predicted phases of these elements, in the same method. Most of those were relaxed by a learned potential and then loosely by DFT, which in a few left the potential's cell as it was.", "Our list of phases has no other structure of this formula, so none was compared.", "Nearly all the compounds of Fr from which the hull is built are copies of like elements' compounds, so a missing competing phase is likelier than usual.", "r²SCAN puts Eu's filled 4f levels too high, which narrows the gap of a compound of divalent Eu or closes it, and its volume can be 5% too small. It also binds trivalent Eu too weakly, by about 0.6 eV for each Eu atom beyond its usual error, in our test against measurement.", "Francium has no stable isotope, so this crystal is radioactive.", "Beside the open 4f shell of trivalent Ce, Eu or Yb, the gap in r²SCAN+rVV10 usually opens at the 4f levels, and was 4 to 8 times too narrow in our tests on five oxides.", "r²SCAN+rVV10 can choose the wrong magnetic order, or give one to a crystal that really has none."], "caution": "Some of these results are doubtful; see the notes after them.", "structure": {"cell": {"a": 10.779}, "sites": [["Fr", "8c", 0.25, 0.25, 0.25], ["Na", "4a", 0, 0, 0], ["Eu", "4b", 0.5, 0.5, 0.5], ["Cl", "24e", 0.2521, 0, 0]], "relaxed_in": "r²SCAN+rVV10", "before_relaxation": {"source": "a guess, made by putting other elements into another crystal's structure, with its cell estimated from like compounds, by learned potentials and a fit to DFT's volumes", "space_group": "Fm-3m", "cell": {"a": 10.933}, "sites": [["Fr", "8c", 0.25, 0.25, 0.25], ["Na", "4a", 0, 0, 0], ["Eu", "4b", 0.5, 0.5, 0.5], ["Cl", "24e", 0.2518, 0, 0]]}}, "values": {"formation_energy_eV_per_atom": -2.358, "energy_above_hull_meV_per_atom": 0, "band_gap_eV": 0.4, "gap_is_direct": false, "least_direct_gap_eV": 0.5, "density_g_per_cm3": 4.42, "volume_Å3_per_atom": 31.31, "magnetic_order": "ferromagnetic", "kind_of_order_is_decided_in_this_method": false, "net_moment_μB_per_formula_unit": 6.0, "formation_energy_with_spin_orbit_eV_per_atom": -2.364, "band_gap_with_spin_orbit_eV": 0.37, "dimensions_of_bonding": 3, "is_polar": false, "nearest_neighbours_Å": {"Eu–Cl": 2.67, "Na–Cl": 2.72, "Fr–Cl": 3.81}, "neighbours": {"Fr": "12 Cl at 3.81 Å [FrCl₁₂ cuboctahedron]", "Na": "6 Cl at 2.72 Å [NaCl₆ octahedron]", "Eu": "6 Cl at 2.67 Å [EuCl₆ octahedron]", "Cl": "1 Eu at 2.67 Å, 1 Na at 2.72 Å and 4 Fr at 3.81 Å"}, "lowest_mixture_of_other_formulas": [{"formula": "Fr2EuCl5", "space_group": "Pnma", "share_of_atoms": 0.8, "formation_energy_eV_per_atom": -2.373, "structure_is_by_analogy": true}, {"formula": "NaCl", "space_group": "Fm-3m", "share_of_atoms": 0.2, "formation_energy_eV_per_atom": -2.147, "structure_is_from": "the Materials Project"}], "energy_above_that_mixture_meV_per_atom": -31}, "notes_on_the_results": {"notes": ["Through its 6 Cl, Na shares corners with 6 Eu. Through its 6 Cl, Eu shares corners with 6 Na. That count leaves out Fr.", "The formation energy is relative to bcc Fr (a calculated form, as the solid has never been made), bcc Na, distorted bcc Eu (antiferromagnetic in r²SCAN+rVV10) and Cl₂ molecules.", "The relaxed crystal is itself among the listed phases, one built by analogy with a form of Cs₂NaSmCl₆.", "Its Eu has a moment of about 6 μB, which marks it as trivalent, or nearly so. The real trivalent ion has no moment in its ground state, since its orbital moment, which is left out here, cancels its spin. r²SCAN+rVV10 also puts its one empty majority-spin 4f level at or just above the Fermi level, which closes any real gap or makes it far too narrow.", "The magnetic order is undecided, since the lowest states are too close to rank with confidence. The spins lie 7.6 Å or more apart and hardly couple, so they would be paramagnetic at all but the lowest temperatures.", "A distortion to a lower symmetry strains the crystal by up to 0.8% and shifts atoms by up to 0.01 Å, which is averaged out in the structure that is given.", "The band gap is indirect, from Γ to L. Both edges of the gap belong to the majority spin. The least direct gap within one spin lies at L."]}, "run_times": {"relaxation_and_ground_state": ["r²SCAN+rVV10 single point, 11 runs (10 atoms, spin-polarised): from 22 s (4×4×4 k-mesh, light settings) to 2.0 min (5×5×5 k-mesh) on 4 vCPUs, summing to 9.7 min.", "r²SCAN+rVV10 single point, 7 runs (spin-polarised): from 18 s (10 atoms, 7×7×7 k-mesh) to 73 s (20 atoms, 64 k-points) on 16 vCPUs, summing to 3.6 min.", "r²SCAN+rVV10 relaxation, 3 runs (spin-polarised): from 48 s (10 atoms, 5×5×5 k-mesh, 4 steps) to 75 s (20 atoms, 36 k-points, 4 steps) on 16 vCPUs (AMD EPYC), summing to 3.1 min.", "r²SCAN+rVV10 single point with band energies, 3 runs (10 atoms, 5×5×5 k-mesh, spin-polarised): from 22 s (bands at 61 k-points) to 34 s (bands at 7 k-points) on 16 vCPUs, summing to 80 s.", "r²SCAN+rVV10 single point with band energies (10 atoms, 50 k-points, bands at 11 k-points, spin-polarised): 2.1 min on 4 vCPUs (Intel Xeon).", "r²SCAN+rVV10+SOC single point with band energies (10 atoms, 50 k-points, bands at 11 k-points): 2.9 min on 16 vCPUs (AMD EPYC).", "Together these used 3.7 vCPU-hours."]}}